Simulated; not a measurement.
{"formula": "TiPtSn", "space_group": "F-43m", "property": "surface energy and band edges", "of": {"face": "(1 1 0)", "termination": "TiPtSn, with TiPtSn at 2.19 Å beneath it as cut"}, "method": {"name": "r²SCAN on a slab, with HSE06 for the band edges that are marked so", "program": "dft", "known_error": "In our tests on ten faces, ionisation energies were on average 0.4 eV off in HSE06 and 0.8 in r²SCAN, and up to 1.1 and 1.7 too low (MgO), and seven faces' affinities 0.3 and 0.4 eV off on average, and up to 0.9 and 1.2; the surface energy is untested."}, "notes": ["The band edges given are the crystal's own.", "The surface stress is rough: in our test on one face of a metal, it went from 0.8 to 1.9 N/m with the mesh and the thickness.", "The cut breaks 14.8 Ti–Sn (3.09 Å), 7.4 Pt–Sn (2.68 Å) and 7.4 Ti–Pt (2.68 Å) bonds per nm², for the two new faces together.", "The slab is bare and stoichiometric. A learned potential (PET-OMat) chose its cut and starting positions, from which r²SCAN relaxed it, with its middle held. A reconstruction may have been missed.", "The remaining notes are on the crystal's structure and ground state.", "In an intermetallic compound, boride, carbide or silicide of a transition metal, the gap in r²SCAN can be too wide as well as too narrow.", "With spin–orbit coupling a gap in r²SCAN is usually too narrow, so it needn't be nearer the real one than the gap without."], "caution": "Some of these results are doubtful; see the notes after them.", "structure": {"cell": {"a": 6.188}, "sites": [["Ti", "4a", 0, 0, 0], ["Pt", "4c", 0.25, 0.25, 0.25], ["Sn", "4b", 0.5, 0.5, 0.5]], "relaxed_in": "r²SCAN", "starting_structure": "a measured one from the Crystallography Open Database", "slab": {"atoms": 30, "thickness_A": 21.9, "surface_cell": {"a": 4.38, "b": 6.19, "gamma": 90.0}}}, "values": {"surface_energy_J_per_m2": 1.85, "ionisation_energy_eV": 4.73, "electron_affinity_eV": 3.75, "ionisation_energy_hse06_eV": 4.87, "electron_affinity_hse06_eV": 3.55, "work_function_eV": 4.39, "gap_at_face_eV": 0.0, "tensile_surface_stress_averaged_over_directions_N_per_m": 1.9, "outer_atoms_move_out_from_slab_middle_A": {"Ti": -0.15, "Pt": -0.16, "Sn": 0.26}}, "ground_state": {"method": "r²SCAN", "program": "dft", "energy_above_hull_meV_per_atom": 0, "magnetic_order": "none"}, "notes_on_the_results": {"notes": ["The face has states of its own at the Fermi level. Moments or a larger reconstruction could open a gap and lower the energy.", "HSE06 was run on a mesh that is coarse for a slab with no gap, so its band edges are less sure.", "The values leave out spin–orbit coupling, which takes the crystal's gap from 0.98 to 0.87 eV, and can move both band edges."]}, "run_times": {"this_property": ["The learned potential PET-OMat, first guess at the structure, which DFT may not use (3 atoms): 8 s on 4 vCPUs (AMD EPYC).", "The learned potential PET-OMat, screening and relaxations of candidate slabs, 3 runs (at most 128 atoms): from 40 s (1 face) to 2.4 min (7 faces) on 16 vCPUs (AMD EPYC), summing to 4.0 min.", "r²SCAN single point, 14 runs: from 4 s (3 atoms, 175 k-points) to 49 s (3 atoms, 3,510 k-points) on 4 vCPUs (AMD EPYC), summing to 4.6 min.", "r²SCAN single point, 7 runs (cell with vacuum): from 26 s (15 atoms, 169 k-points) to 92 s (30 atoms, 117 k-points) on 16 vCPUs (AMD EPYC), summing to 5.7 min.", "r²SCAN relaxation in a fixed cell, 2 runs (16 k-points, cell with vacuum, 5 steps): 11 s (12 atoms) and 18 s (15 atoms) on 4 vCPUs (AMD EPYC).", "r²SCAN relaxation in a fixed cell, 9 runs (cell with vacuum): from 17 s (18 atoms, 36 k-points, 4 steps) to 66 s (30 atoms, 54 k-points, 4 steps) on 16 vCPUs (AMD EPYC), summing to 5.4 min.", "r²SCAN single point with band energies, 4 runs (cell with vacuum): from 20 s (18 atoms, 49 k-points, bands at 16 k-points) to 94 s (42 atoms, 81 k-points, bands at 16 k-points) on 16 vCPUs (AMD EPYC), summing to 4.2 min.", "r²SCAN single point with band energies, 2 runs (3 atoms, bands at 1 k-point): 3 s (6×6×6 k-mesh) and 3 s (5×5×5 k-mesh) on 4 vCPUs (AMD EPYC).", "HSE06 single point with band energies (3 atoms, 6×6×6 k-mesh, bands at 1 k-point): 6 s on 16 vCPUs (AMD EPYC).", "HSE06 single point, 4 runs (cell with vacuum): from 51 s (12 atoms, 16 k-points) to 33 min (30 atoms, 16 k-points) on 16 vCPUs (AMD EPYC), summing to 44 min.", "Together these used 17 vCPU-hours.", "These runs were for 4 cuts of its faces together."]}}